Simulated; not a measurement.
{"material": "amorphous Be₀.₈Si₀.₂O₁.₂ on monolayer WS₂", "family": "amorphous insulators on monolayer channels", "design": {"channel": "WS2", "host": "Be", "guest": "Si", "share": 0.2, "nitrogen": 0}, "what": "one cell of amorphous Be₀.₈Si₀.₂O₁.₂", "formula": "Be52O78Si13", "method": "Quenched from the melt with the learned potential PET-MAD, which also gave the vibrations, and relaxed with its cell in r²SCAN (our DFT code). The gap with vibrations is from one snapshot, so its difference from the gap at rest is noisy. A gap is at Γ. It passes over one filled level for every 20 anions, and up to as many empty ones that are spread over fewer than ten atoms. The optical permittivity is from r²SCAN in VASP.", "check_against_measurements": {"summary": "This method failed its check, against 20 barriers for holes by photoemission on MoS₂ and WS₂ of one or more layers. A change of insulator was 1.31 eV off (root mean square), where 0.5 was allowed and predicting no change gives 1.28. The values were 1.0 eV off, and the worst, one each of TiO₂ and ZnO, 2.5 eV. Three changes of channel on silica were 0.95 eV off, against 0.57. Six conduction edges by internal photoemission were from 0.4 eV too low to 1.4 eV too high. These figures are from before hydrogen was tethered to the anions in the melt. The channel's gap, which the barrier for electrons subtracts, is unchecked, as are the density, the permittivity and the bonds.", "properties": {}}, "caveats": ["By our own rule, a cell is partly crystallised if its cations' strongest Bragg peak is over half a perfect crystal's. Glassy ones have 0.15 to 0.4 of it, and some lie between.", "The hybrid's gaps of these glasses can miss those of real films by about 2 eV either way. Silica's is 9.9 eV against a measured 8.9 (Afanas'ev and Stesmans, 2000)."], "quench_ps": 15.0, "partly_crystallised": false, "density_g_cm3": 2.36, "optical_permittivity_zz": 2.47, "gap_ev": {"r2scan": 5.482, "hse06": 6.632, "dielectric_dependent_pbe0": 8.942, "dielectric_dependent_pbe0_with_vibrations": 8.637}, "cations": {"Be": {"anions_around": 3.558, "median_bond_angstrom": 1.595}, "Si": {"anions_around": 4.077, "median_bond_angstrom": 1.641}}, "largest_force_left_ev_angstrom": 0.054, "structure_from_learned_potential": {"lattice_angstrom": [[11.383, 0.0, 0.0], [0.0, 11.383, 0.0], [0.0, 0.0, 11.383]], "sites_fractional": [["Si", 0.0116, 0.0394, 0.7123], ["Si", 0.9959, 0.8263, 0.478], ["Be", 0.9787, 0.3218, 0.202], ["Be", 0.3358, 0.3337, 0.7375], ["O", 0.9715, 0.5499, 0.5862], ["Be", 0.184, 0.4239, 0.1671], ["Be", 0.8379, 0.4875, 0.5823], ["O", 0.8874, 0.6937, 0.7735], ["O", 0.776, 0.4071, 0.4869], ["Be", 0.8525, 0.3138, 0.0343], ["O", 0.5962, 0.0251, 0.7445], ["Be", 0.3594, 0.8172, 0.0609], ["Be", 0.7763, 0.6523, 0.2339], ["O", 0.3492, 0.7962, 0.53], ["O", 0.5004, 0.3218, 0.1126], ["Be", 0.7901, 0.4095, 0.1961], ["Be", 0.9701, 0.464, 0.6948], ["O", 0.1069, 0.5395, 0.1495], ["O", 0.4076, 0.4751, 0.9872], ["Be", 0.6164, 0.501, 0.2913], ["O", 0.2574, 0.7083, 0.3137], ["O", 0.2237, 0.2895, 0.4505], ["Si", 0.4352, 0.4493, 0.1341], ["O", 0.469, 0.3754, 0.776], ["Be", 0.5748, 0.8828, 0.4014], ["O", 0.2188, 0.3461, 0.0541], ["O", 0.7963, 0.7271, 0.3605], ["Be", 0.556, 0.6815, 0.1423], ["Be", 0.6974, 0.8574, 0.1869], ["O", 0.9736, 0.5702, 0.953], ["O", 0.9387, 0.2248, 0.1119], ["O", 0.4797, 0.8049, 0.345], ["Si", 0.3145, 0.2016, 0.5161], ["Be", 0.2596, 0.6534, 0.8986], ["O", 0.76, 0.6039, 0.5729], ["O", 0.2579, 0.7385, 0.0068], ["O", 0.474, 0.9606, 0.9302], ["O", 0.6189, 0.5801, 0.4112], ["O", 0.2619, 0.3229, 0.8563], ["Be", 0.6672, 0.4971, 0.5223], ["O", 0.8616, 0.3058, 0.2932], ["O", 0.5206, 0.5541, 0.1791], ["O", 0.3788, 0.973, 0.6952], ["Be", 0.8034, 0.1627, 0.6465], ["O", 0.8456, 0.1862, 0.5], ["O", 0.3139, 0.6701, 0.7767], ["Be", 0.4513, 0.4482, 0.6602], ["Be", 0.9307, 0.7835, 0.1202], ["O", 0.6578, 0.8094, 0.9152], ["O", 0.1297, 0.8717, 0.52], ["Be", 0.8456, 0.9934, 0.1282], ["Be", 0.1406, 0.0069, 0.5528], ["O", 0.153, 0.0405, 0.7163], ["Si", 0.5732, 0.8774, 0.0015], ["Be", 0.921, 0.6909, 0.9005], ["Be", 0.596, 0.2931, 0.0027], ["O", 0.3153, 0.4655, 0.2171], ["O", 0.2556, 0.0707, 0.5191], ["O", 0.068, 0.4326, 0.7754], ["Be", 0.2634, 0.5824, 0.6761], ["Be", 0.0079, 0.1186, 0.0662], ["Be", 0.8748, 0.8248, 0.7236], ["O", 0.9134, 0.9253, 0.4107], ["Be", 0.6379, 0.7872, 0.7878], ["Be", 0.2733, 0.4308, 0.9515], ["Be", 0.6235, 0.1523, 0.8019], ["O", 0.3148, 0.1236, 0.962], ["Be", 0.6696, 0.0547, 0.2618], ["O", 0.57, 0.3711, 0.3187], ["O", 0.6373, 0.9507, 0.1024], ["O", 0.5293, 0.5944, 0.8223], ["Be", 0.226, 0.0242, 0.0271], ["O", 0.6298, 0.4067, 0.9331], ["O", 0.6735, 0.7259, 0.1719], ["Be", 0.815, 0.8613, 0.3307], ["O", 0.317, 0.2166, 0.6615], ["O", 0.1984, 0.5384, 0.9192], ["Be", 0.5019, 0.5383, 0.4632], ["Be", 0.949, 0.2227, 0.854], ["O", 0.9282, 0.021, 0.0223], ["Be", 0.8822, 0.0414, 0.4991], ["O", 0.1611, 0.5087, 0.407], ["Be", 0.7311, 0.6551, 0.4469], ["O", 0.4841, 0.7754, 0.0642], ["O", 0.1021, 0.342, 0.2579], ["O", 0.9449, 0.7947, 0.9817], ["O", 0.3159, 0.4584, 0.6598], ["Be", 0.1336, 0.3258, 0.8121], ["O", 0.0414, 0.7116, 0.4013], ["O", 0.9532, 0.9312, 0.7869], ["O", 0.1253, 0.928, 0.9652], ["O", 0.0829, 0.2268, 0.8907], ["Be", 0.7814, 0.3342, 0.7888], ["Si", 0.5163, 0.4657, 0.8773], ["Be", 0.4376, 0.8767, 0.6129], ["O", 0.5057, 0.8071, 0.7394], ["O", 0.389, 0.5911, 0.4183], ["O", 0.5604, 0.1796, 0.9247], ["O", 0.7747, 0.029, 0.5962], ["Be", 0.1223, 0.7282, 0.2884], ["Be", 0.2162, 0.7748, 0.5647], ["O", 0.2805, 0.9189, 0.1093], ["O", 0.9309, 0.1559, 0.7383], ["Be", 0.5979, 0.2834, 0.2101], ["Be", 0.0858, 0.5972, 0.5029], ["Be", 0.2849, 0.0696, 0.6747], ["Si", 0.6658, 0.9521, 0.6404], ["O", 0.845, 0.4209, 0.7043], ["O", 0.1433, 0.1276, 0.0738], ["O", 0.8547, 0.3009, 0.9029], ["Be", 0.8179, 0.2072, 0.1906], ["Be", 0.4769, 0.9461, 0.7861], ["Si", 0.3727, 0.735, 0.3995], ["O", 0.9232, 0.7856, 0.5912], ["O", 0.5418, 0.4721, 0.571], ["O", 0.7293, 0.8384, 0.7005], ["Si", 0.2061, 0.2232, 0.9787], ["O", 0.7263, 0.2983, 0.122], ["Si", 0.1663, 0.836, 0.0644], ["O", 0.0825, 0.7953, 0.1715], ["Si", 0.8663, 0.3099, 0.4375], ["Si", 0.1235, 0.3707, 0.3975], ["O", 0.0009, 0.3499, 0.4659], ["Be", 0.5311, 0.2475, 0.3727], ["Be", 0.8855, 0.6587, 0.6371], ["Si", 0.978, 0.5526, 0.0977], ["O", 0.003, 0.0368, 0.5686], ["O", 0.9004, 0.6534, 0.1574], ["Be", 0.4522, 0.1001, 0.9479], ["O", 0.4406, 0.2151, 0.4614], ["Be", 0.0752, 0.5178, 0.8802], ["O", 0.5904, 0.163, 0.2808], ["Be", 0.9799, 0.9208, 0.9363], ["O", 0.7415, 0.5178, 0.2441], ["Be", 0.4464, 0.6904, 0.7795], ["O", 0.6782, 0.9256, 0.3241], ["O", 0.5668, 0.9111, 0.5406], ["O", 0.8447, 0.8706, 0.1869], ["O", 0.1789, 0.6503, 0.5922], ["O", 0.9098, 0.4259, 0.1171], ["O", 0.7139, 0.2259, 0.7326], ["O", 0.7935, 0.0829, 0.2139], ["Be", 0.2793, 0.5544, 0.3344]]}, "structure_after_r2scan": {"lattice_angstrom": [[11.389, 0.031, 0.118], [0.031, 11.446, -0.202], [0.118, -0.202, 11.241]], "sites_fractional": [["Si", 0.014, 0.0387, 0.7104], ["Si", 0.9972, 0.8161, 0.4697], ["Be", 0.9804, 0.3243, 0.2027], ["Be", 0.3338, 0.3326, 0.735], ["O", 0.9712, 0.5462, 0.5903], ["Be", 0.1829, 0.4296, 0.1731], ["Be", 0.8349, 0.4878, 0.5896], ["O", 0.8892, 0.6964, 0.775], ["O", 0.7757, 0.4056, 0.4917], ["Be", 0.85, 0.3151, 0.0378], ["O", 0.5963, 0.0238, 0.7428], ["Be", 0.3583, 0.821, 0.0656], ["Be", 0.7722, 0.657, 0.234], ["O", 0.3483, 0.7955, 0.5285], ["O", 0.5019, 0.327, 0.1088], ["Be", 0.7948, 0.4121, 0.205], ["Be", 0.9685, 0.4589, 0.6965], ["O", 0.1047, 0.5563, 0.1692], ["O", 0.4063, 0.4758, 0.9874], ["Be", 0.6154, 0.5054, 0.2908], ["O", 0.2583, 0.6961, 0.3117], ["O", 0.2219, 0.2778, 0.4464], ["Si", 0.4357, 0.4539, 0.1343], ["O", 0.4656, 0.3775, 0.7728], ["Be", 0.5746, 0.8776, 0.3973], ["O", 0.2109, 0.3532, 0.0542], ["O", 0.7905, 0.7318, 0.3639], ["Be", 0.5523, 0.6888, 0.1479], ["Be", 0.6976, 0.86, 0.188], ["O", 0.9779, 0.5709, 0.9568], ["O", 0.9378, 0.2276, 0.1107], ["O", 0.4796, 0.7984, 0.3384], ["Si", 0.3147, 0.1953, 0.5125], ["Be", 0.2624, 0.6526, 0.898], ["O", 0.7607, 0.6049, 0.576], ["O", 0.2607, 0.741, 0.0072], ["O", 0.4733, 0.9635, 0.934], ["O", 0.6192, 0.5834, 0.4152], ["O", 0.2599, 0.3216, 0.8558], ["Be", 0.6679, 0.4987, 0.5228], ["O", 0.8649, 0.3092, 0.2975], ["O", 0.5187, 0.5599, 0.1806], ["O", 0.3802, 0.9722, 0.6965], ["Be", 0.8033, 0.1602, 0.6452], ["O", 0.8464, 0.1834, 0.4999], ["O", 0.3181, 0.6675, 0.7747], ["Be", 0.4476, 0.4453, 0.6562], ["Be", 0.9334, 0.7866, 0.1207], ["O", 0.6607, 0.8178, 0.9181], ["O", 0.1297, 0.8652, 0.5115], ["Be", 0.8503, 0.9955, 0.1308], ["Be", 0.1431, 0.0005, 0.5422], ["O", 0.1545, 0.039, 0.7171], ["Si", 0.5708, 0.8833, 0.0062], ["Be", 0.9251, 0.6908, 0.9014], ["Be", 0.5822, 0.2958, 0.9908], ["O", 0.3149, 0.4651, 0.2192], ["O", 0.26, 0.0632, 0.5139], ["O", 0.0672, 0.4261, 0.7745], ["Be", 0.2645, 0.5817, 0.6724], ["Be", 0.0074, 0.1208, 0.0656], ["Be", 0.8778, 0.8255, 0.7233], ["O", 0.9177, 0.919, 0.4079], ["Be", 0.6411, 0.7914, 0.7893], ["Be", 0.2714, 0.4316, 0.9512], ["Be", 0.6215, 0.1516, 0.7969], ["O", 0.3125, 0.1262, 0.9621], ["Be", 0.6623, 0.0542, 0.247], ["O", 0.5675, 0.3765, 0.3178], ["O", 0.6315, 0.9568, 0.112], ["O", 0.5316, 0.5966, 0.826], ["Be", 0.2247, 0.0275, 0.0294], ["O", 0.6283, 0.4049, 0.9258], ["O", 0.6726, 0.7293, 0.1704], ["Be", 0.8124, 0.8636, 0.3322], ["O", 0.3137, 0.2137, 0.6596], ["O", 0.1997, 0.5393, 0.918], ["Be", 0.503, 0.538, 0.4653], ["Be", 0.9472, 0.224, 0.8547], ["O", 0.9305, 0.0214, 0.0226], ["Be", 0.8872, 0.0365, 0.4967], ["O", 0.1656, 0.5006, 0.4155], ["Be", 0.731, 0.6578, 0.452], ["O", 0.4837, 0.7816, 0.0678], ["O", 0.1023, 0.3451, 0.2587], ["O", 0.9511, 0.7961, 0.9813], ["O", 0.3128, 0.4548, 0.6559], ["Be", 0.1334, 0.3198, 0.8081], ["O", 0.0404, 0.6964, 0.3954], ["O", 0.9564, 0.9312, 0.7847], ["O", 0.1284, 0.9297, 0.9661], ["O", 0.0812, 0.226, 0.8906], ["Be", 0.7758, 0.3361, 0.7938], ["Si", 0.5161, 0.4685, 0.8742], ["Be", 0.4374, 0.8753, 0.61], ["O", 0.5085, 0.806, 0.7424], ["O", 0.3906, 0.5892, 0.422], ["O", 0.5534, 0.1809, 0.9191], ["O", 0.7767, 0.0254, 0.5924], ["Be", 0.1198, 0.6952, 0.2701], ["Be", 0.2148, 0.7731, 0.563], ["O", 0.2779, 0.924, 0.1135], ["O", 0.9302, 0.1537, 0.7387], ["Be", 0.6011, 0.2881, 0.2048], ["Be", 0.0857, 0.593, 0.5055], ["Be", 0.2847, 0.0657, 0.6736], ["Si", 0.6682, 0.949, 0.6369], ["O", 0.8414, 0.4228, 0.7104], ["O", 0.1415, 0.1327, 0.0765], ["O", 0.8521, 0.3032, 0.905], ["Be", 0.8182, 0.2102, 0.1934], ["Be", 0.4773, 0.9446, 0.7868], ["Si", 0.3723, 0.7305, 0.3954], ["O", 0.9262, 0.7815, 0.5881], ["O", 0.5425, 0.4735, 0.5722], ["O", 0.7319, 0.8393, 0.6989], ["Si", 0.2026, 0.2258, 0.9794], ["O", 0.7316, 0.3043, 0.1289], ["Si", 0.1661, 0.8391, 0.0655], ["O", 0.0823, 0.7936, 0.1714], ["Si", 0.868, 0.3071, 0.4432], ["Si", 0.1252, 0.3649, 0.4016], ["O", 0.0029, 0.3438, 0.4732], ["Be", 0.5285, 0.251, 0.3664], ["Be", 0.8884, 0.6583, 0.6378], ["Si", 0.9787, 0.5573, 0.1032], ["O", 0.0082, 0.0373, 0.5646], ["O", 0.8972, 0.6594, 0.1582], ["Be", 0.448, 0.1014, 0.9473], ["O", 0.4418, 0.2155, 0.4597], ["Be", 0.0778, 0.5149, 0.8794], ["O", 0.5867, 0.1676, 0.2694], ["Be", 0.9843, 0.9205, 0.9348], ["O", 0.7407, 0.523, 0.2429], ["Be", 0.45, 0.6906, 0.78], ["O", 0.6764, 0.9291, 0.3241], ["O", 0.5684, 0.9038, 0.539], ["O", 0.8435, 0.8738, 0.1858], ["O", 0.178, 0.6509, 0.5941], ["O", 0.918, 0.4294, 0.1237], ["O", 0.713, 0.2258, 0.7321], ["O", 0.7928, 0.0867, 0.2143], ["Be", 0.2814, 0.5495, 0.3412]]}, "run_times": ["r²SCAN and HSE06 on the channel in our DFT code, 2 runs (3 to 12 atoms): 22 to 28 s each on 16 vCPUs (AMD EPYC, Intel Xeon).", "melt, quench and vibrations of the glass with PET-MAD, 6 runs (143 atoms): 2,353 to 3,556 s each on 4 vCPUs (AMD EPYC).", "r²SCAN relaxation of the glass in our DFT code, 6 runs (143 atoms): 131 to 321 s each on 16 vCPUs (AMD EPYC, Intel Xeon).", "levels of the glass in our DFT code, once with HSE06 and twice with dielectric-dependent PBE0, 6 runs (143 atoms): 154 to 404 s each on 16 vCPUs (AMD EPYC, Intel Xeon).", "melt and quench of the film with PET-MAD, 16 runs (166 atoms): 2,643 to 6,066 s each on 4 vCPUs (AMD EPYC).", "relaxation of the sheet on the film with PET-MAD and D3, 16 runs (202 atoms): 219 to 972 s each on 4 vCPUs (AMD EPYC, Intel Xeon).", "r²SCAN+rVV10 relaxation of the stack in our DFT code, 16 runs (202 atoms): 45 to 207 s each on 16 vCPUs (AMD EPYC, Intel Xeon)."]}